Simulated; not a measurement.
{"formula": "MgPd2Zn2", "space_group": "P4/mbm", "property": "electric field gradients and quadrupole couplings", "method": {"name": "r²SCAN", "program": "our DFT code", "known_error": "In our tests on 74 crystals, 83 quadrupole couplings of various elements lay typically 10% from the measured ones, and within 25% four times in five, though small ones can be far off."}, "notes": ["The gradients are for atoms at rest. Vzz is the tensor's principal value of largest size. A coupling is the size of eQVzz/h, for the isotope's tabulated quadrupole moment Q (Stone, IAEA, INDC(NDS)-0833, 2021).", "The gradient at Pd is what is left of large parts that cancel. In our repeats of gradients over 0.3 × 10²¹ V/m² that passed our other checks, our DFT code's and VASP's sizes differed by over a quarter at 3 of 36 sites of Pd and 12 of 55 of Pt."], "caution": "Some of these results are doubtful; see the notes after them.", "values": {"sites": {"Mg": {"Vzz_1e21_V_per_m2": 2.09, "asymmetry": 0.0, "isotope": "25Mg", "quadrupole_coupling_size_MHz": 10.1, "highest_NQR_line_MHz": 3.02}, "Pd": {"Vzz_1e21_V_per_m2": 5.07, "asymmetry": 0.57, "isotope": "105Pd", "quadrupole_coupling_size_MHz": 81.0, "highest_NQR_line_MHz": 23.0}, "Zn": {"Vzz_1e21_V_per_m2": -3.56, "asymmetry": 0.31, "Vzz_axis": "at right angles to c", "isotope": "67Zn", "quadrupole_coupling_size_MHz": 10.5, "highest_NQR_line_MHz": 3.09}}}, "structure": {"cell": {"a": 7.278, "c": 2.918}, "sites": [["Mg", "2a", 0, 0, 0], ["Pd", "4g", 0.1483, 0.6483, 0], ["Zn", "4h", 0.3515, 0.8515, 0.5]], "relaxed_in": "r²SCAN", "starting_structure": "a calculated one from the Alexandria database"}, "ground_state": {"method": "r²SCAN", "program": "our DFT code", "energy_above_hull_meV_per_atom": 85, "magnetic_order": "none"}, "notes_on_the_results": {"notes": ["At Mg and Pd, a coarser mesh of k-points may change the gradient by up to a quarter, or by 0.04 × 10²¹ V/m² where it is small."]}, "run_times": {"this_property": ["Our DFT code, r²SCAN single point with electric field gradients (10 atoms, 2,432 k-points): 28 s on 16 vCPUs (Intel Xeon).", "Our DFT code, r²SCAN single point with electric field gradients (10 atoms, 1,200 k-points): 58 s on 4 vCPUs (Intel Xeon).", "Together these used 11 vCPU-minutes."]}}